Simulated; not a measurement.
{"series": "On β-PbF₂(111), one Pb atom takes one C₂H₅ after another", "what_changes": "their number", "about": "These values are gathered from the members' own records, and the series may have further members that aren't given here. A pair of members is compared in the methods that have both. The methods disagree on it if two put it in opposite orders, each by more than any stated margin, and it's otherwise too close to tell if one is within that margin. Signs are counted likewise. A percentage is null where the mean size is within the margin. Agreement between methods doesn't show that they're right.", "quantities": [{"quantity": "the energy to take up the last ligand from its acid, in eV", "methods_and_checks": ["A model of a step in thermal atomic layer etching. Materials and reagents are varied systematically, so this pair needn't be a known or workable etch. Each value is the energy of its equation's right side less the left, so a large positive one is a very unfavourable step. What isn't in square brackets is a gas. Each gas is the one written molecule, though some would condense or form dimers, as those of Al and Ga do strongly. Plane-wave PAW DFT, with no zero-point terms. Learned potentials proposed the structures, r²SCAN+rVV10 converged them, and any other method is a single point on those. RPBE has no dispersion term, so can put a state that dispersion binds, as it does a large adsorbed molecule, far too high. This sort missed our check against the temperatures at which chlorosilanes and TiCl₄ begin to etch fluoride powders, which tests only an order. Over 17 cases, the energy of an atom's whole removal from one flat face in r²SCAN+rVV10 put 28 of 38 like pairs (74%) in the measured order, where the mark was 75% and chance gives 50%. Those cases rest on seven slabs, and no other ligand or sort of surface was tested. With two or more ligands on the atom, one search alone can miss a far lower form. "], "members": [{"member": "1", "note": "[surface] + C₂H₆ → [Pb with 1 C₂H₅] + HF. With 1 C₂H₅, 4 of the surface's own F have gone to new sites, and that state's energy includes this, on which the methods can differ much. With a first anionic ligand this site rebuilds locally, which in three cases gained only 0.1 to 0.2 eV in r²SCAN+rVV10. The other methods probably differ mostly over that, and not over the exchange. The vacancy rebuilds likewise. The whole face can rebuild to a lower form. Its own record lists a doubt.", "r²SCAN+rVV10": 2.24, "HSE06-D3(BJ)": 2.58, "rev-vdW-DF2": 3.06, "RPBE": 4.26, "ωB97M-V": 2.25}, {"member": "2", "note": "[Pb with 1 C₂H₅] + C₂H₆ → [Pb with 2 C₂H₅] + HF. With 1 C₂H₅, 4 of the surface's own F have gone to new sites, and that state's energy includes this, on which the methods can differ much. With 2 C₂H₅, 1 of the surface's own F has gone to a new site, and that state's energy includes this, on which the methods can differ much. By a learned potential, the surface with 2 C₂H₅ on its Pb atom and 2 F fewer is metastable by about 1.8 eV. With a first anionic ligand this site rebuilds locally, which in three cases gained only 0.1 to 0.2 eV in r²SCAN+rVV10. The other methods probably differ mostly over that, and not over the exchange. The vacancy rebuilds likewise. The whole face can rebuild to a lower form. Its own record lists a doubt.", "r²SCAN+rVV10": 2.51, "HSE06-D3(BJ)": 1.96, "rev-vdW-DF2": 2.04, "RPBE": 1.8, "ωB97M-V": 2.43}], "agreement": {"margin": 0.03, "all methods but RPBE": {"on_each_member's_sign": {"agree": 2, "disagree": 0}, "on_each_pair's_order": {"agree": 0, "disagree": 1}}, "all methods": {"on_each_member's_sign": {"agree": 2, "disagree": 0}, "on_each_pair's_order": {"agree": 0, "disagree": 1}}, "HSE06-D3(BJ) against r²SCAN+rVV10": {"on_each_member's_sign": {"agree": 2, "disagree": 0}, "on_each_pair's_order": {"agree": 0, "disagree": 1}, "mean_difference": -0.105, "mean_absolute_difference_as_percent_of_the_mean_size": 18.7, "mean_absolute_difference_in_changes_between_members_as_percent_of_their_mean_size": 329.6}, "rev-vdW-DF2 against r²SCAN+rVV10": {"on_each_member's_sign": {"agree": 2, "disagree": 0}, "on_each_pair's_order": {"agree": 0, "disagree": 1}, "mean_difference": 0.175, "mean_absolute_difference_as_percent_of_the_mean_size": 27.2, "mean_absolute_difference_in_changes_between_members_as_percent_of_their_mean_size": 477.8}, "ωB97M-V against r²SCAN+rVV10": {"on_each_member's_sign": {"agree": 2, "disagree": 0}, "on_each_pair's_order": {"agree": 1, "disagree": 0}, "mean_difference": -0.035, "mean_absolute_difference_as_percent_of_the_mean_size": 1.9, "mean_absolute_difference_in_changes_between_members_as_percent_of_their_mean_size": 33.3}, "RPBE against r²SCAN+rVV10": {"on_each_member's_sign": {"agree": 2, "disagree": 0}, "on_each_pair's_order": {"agree": 0, "disagree": 1}, "mean_difference": 0.655, "mean_absolute_difference_as_percent_of_the_mean_size": 57.5, "mean_absolute_difference_in_changes_between_members_as_percent_of_their_mean_size": 1011.1}}}, {"quantity": "the energy for the atom to leave with its ligands, in eV", "methods_and_checks": ["A model of a step in thermal atomic layer etching. Materials and reagents are varied systematically, so this pair needn't be a known or workable etch. Each value is the energy of its equation's right side less the left, so a large positive one is a very unfavourable step. What isn't in square brackets is a gas. Each gas is the one written molecule, though some would condense or form dimers, as those of Al and Ga do strongly. Plane-wave PAW DFT, with no zero-point terms. Learned potentials proposed the structures, r²SCAN+rVV10 converged them, and any other method is a single point on those. RPBE has no dispersion term, so can put a state that dispersion binds, as it does a large adsorbed molecule, far too high. This sort missed our check against the temperatures at which chlorosilanes and TiCl₄ begin to etch fluoride powders, which tests only an order. Over 17 cases, the energy of an atom's whole removal from one flat face in r²SCAN+rVV10 put 28 of 38 like pairs (74%) in the measured order, where the mark was 75% and chance gives 50%. Those cases rest on seven slabs, and no other ligand or sort of surface was tested. With two or more ligands on the atom, one search alone can miss a far lower form. "], "members": [{"member": "1", "note": "[Pb with 1 C₂H₅] → [vacancy] + PbF(C₂H₅). With 1 C₂H₅, 4 of the surface's own F have gone to new sites, and that state's energy includes this, on which the methods can differ much. With a first anionic ligand this site rebuilds locally, which in three cases gained only 0.1 to 0.2 eV in r²SCAN+rVV10. The other methods probably differ mostly over that, and not over the exchange. The vacancy rebuilds likewise. The whole face can rebuild to a lower form. Its own record lists a doubt.", "r²SCAN+rVV10": 2.24, "HSE06-D3(BJ)": 2.12, "rev-vdW-DF2": 1.86, "RPBE": 0.34, "ωB97M-V": 2.2}, {"member": "2", "note": "[Pb with 2 C₂H₅] → [vacancy] + Pb(C₂H₅)₂. With 2 C₂H₅, 1 of the surface's own F has gone to a new site, and that state's energy includes this, on which the methods can differ much. By a learned potential, the surface with 2 C₂H₅ on its Pb atom and 2 F fewer is metastable by about 1.8 eV. With a first anionic ligand this site rebuilds locally, which in three cases gained only 0.1 to 0.2 eV in r²SCAN+rVV10. The other methods probably differ mostly over that, and not over the exchange. The vacancy rebuilds likewise. The whole face can rebuild to a lower form. Its own record lists a doubt.", "r²SCAN+rVV10": 1.3, "HSE06-D3(BJ)": 1.56, "rev-vdW-DF2": 1.35, "RPBE": 0.18, "ωB97M-V": 1.24}], "agreement": {"margin": 0.03, "all methods but RPBE": {"on_each_member's_sign": {"agree": 2, "disagree": 0}, "on_each_pair's_order": {"agree": 1, "disagree": 0}}, "all methods": {"on_each_member's_sign": {"agree": 2, "disagree": 0}, "on_each_pair's_order": {"agree": 1, "disagree": 0}}, "HSE06-D3(BJ) against r²SCAN+rVV10": {"on_each_member's_sign": {"agree": 2, "disagree": 0}, "on_each_pair's_order": {"agree": 1, "disagree": 0}, "mean_difference": 0.07, "mean_absolute_difference_as_percent_of_the_mean_size": 10.7, "mean_absolute_difference_in_changes_between_members_as_percent_of_their_mean_size": 40.4}, "rev-vdW-DF2 against r²SCAN+rVV10": {"on_each_member's_sign": {"agree": 2, "disagree": 0}, "on_each_pair's_order": {"agree": 1, "disagree": 0}, "mean_difference": -0.165, "mean_absolute_difference_as_percent_of_the_mean_size": 12.1, "mean_absolute_difference_in_changes_between_members_as_percent_of_their_mean_size": 45.7}, "ωB97M-V against r²SCAN+rVV10": {"on_each_member's_sign": {"agree": 2, "disagree": 0}, "on_each_pair's_order": {"agree": 1, "disagree": 0}, "mean_difference": -0.05, "mean_absolute_difference_as_percent_of_the_mean_size": 2.8, "mean_absolute_difference_in_changes_between_members_as_percent_of_their_mean_size": 2.1}, "RPBE against r²SCAN+rVV10": {"on_each_member's_sign": {"agree": 2, "disagree": 0}, "on_each_pair's_order": {"agree": 1, "disagree": 0}, "mean_difference": -1.51, "mean_absolute_difference_as_percent_of_the_mean_size": 85.3, "mean_absolute_difference_in_changes_between_members_as_percent_of_their_mean_size": 83.0}}}, {"quantity": "the energy of the whole removal from this site, in eV", "methods_and_checks": ["A model of a step in thermal atomic layer etching. Materials and reagents are varied systematically, so this pair needn't be a known or workable etch. Each value is the energy of its equation's right side less the left, so a large positive one is a very unfavourable step. What isn't in square brackets is a gas. Each gas is the one written molecule, though some would condense or form dimers, as those of Al and Ga do strongly. Plane-wave PAW DFT, with no zero-point terms. Learned potentials proposed the structures, r²SCAN+rVV10 converged them, and any other method is a single point on those. RPBE has no dispersion term, so can put a state that dispersion binds, as it does a large adsorbed molecule, far too high. This sort missed our check against the temperatures at which chlorosilanes and TiCl₄ begin to etch fluoride powders, which tests only an order. Over 17 cases, the energy of an atom's whole removal from one flat face in r²SCAN+rVV10 put 28 of 38 like pairs (74%) in the measured order, where the mark was 75% and chance gives 50%. Those cases rest on seven slabs, and no other ligand or sort of surface was tested. With two or more ligands on the atom, one search alone can miss a far lower form. "], "members": [{"member": "1", "note": "[surface] + C₂H₆ → [vacancy] + PbF(C₂H₅) + HF. With a first anionic ligand this site rebuilds locally, which in three cases gained only 0.1 to 0.2 eV in r²SCAN+rVV10. The other methods probably differ mostly over that, and not over the exchange. The vacancy rebuilds likewise. The whole face can rebuild to a lower form. Its own record lists a doubt.", "r²SCAN+rVV10": 4.49, "HSE06-D3(BJ)": 4.7, "rev-vdW-DF2": 4.93, "RPBE": 4.6, "ωB97M-V": 4.45}, {"member": "2", "note": "[surface] + 2 C₂H₆ → [vacancy] + Pb(C₂H₅)₂ + 2 HF. With a first anionic ligand this site rebuilds locally, which in three cases gained only 0.1 to 0.2 eV in r²SCAN+rVV10. The other methods probably differ mostly over that, and not over the exchange. The vacancy rebuilds likewise. The whole face can rebuild to a lower form. Its own record lists a doubt.", "r²SCAN+rVV10": 6.05, "HSE06-D3(BJ)": 6.1, "rev-vdW-DF2": 6.46, "RPBE": 6.23, "ωB97M-V": 5.93}], "agreement": {"margin": 0.03, "all methods but RPBE": {"on_each_member's_sign": {"agree": 2, "disagree": 0}, "on_each_pair's_order": {"agree": 1, "disagree": 0}}, "all methods": {"on_each_member's_sign": {"agree": 2, "disagree": 0}, "on_each_pair's_order": {"agree": 1, "disagree": 0}}, "HSE06-D3(BJ) against r²SCAN+rVV10": {"on_each_member's_sign": {"agree": 2, "disagree": 0}, "on_each_pair's_order": {"agree": 1, "disagree": 0}, "mean_difference": 0.13, "mean_absolute_difference_as_percent_of_the_mean_size": 2.5, "mean_absolute_difference_in_changes_between_members_as_percent_of_their_mean_size": 10.3}, "rev-vdW-DF2 against r²SCAN+rVV10": {"on_each_member's_sign": {"agree": 2, "disagree": 0}, "on_each_pair's_order": {"agree": 1, "disagree": 0}, "mean_difference": 0.425, "mean_absolute_difference_as_percent_of_the_mean_size": 8.1, "mean_absolute_difference_in_changes_between_members_as_percent_of_their_mean_size": 1.9}, "ωB97M-V against r²SCAN+rVV10": {"on_each_member's_sign": {"agree": 2, "disagree": 0}, "on_each_pair's_order": {"agree": 1, "disagree": 0}, "mean_difference": -0.08, "mean_absolute_difference_as_percent_of_the_mean_size": 1.5, "mean_absolute_difference_in_changes_between_members_as_percent_of_their_mean_size": 5.1}, "RPBE against r²SCAN+rVV10": {"on_each_member's_sign": {"agree": 2, "disagree": 0}, "on_each_pair's_order": {"agree": 1, "disagree": 0}, "mean_difference": 0.145, "mean_absolute_difference_as_percent_of_the_mean_size": 2.8, "mean_absolute_difference_in_changes_between_members_as_percent_of_their_mean_size": 4.5}}}, {"quantity": "the energy of the whole removal from the bulk crystal, in eV", "methods_and_checks": ["A model of a step in thermal atomic layer etching. Materials and reagents are varied systematically, so this pair needn't be a known or workable etch. Each value is the energy of its equation's right side less the left, so a large positive one is a very unfavourable step. What isn't in square brackets is a gas. Each gas is the one written molecule, though some would condense or form dimers, as those of Al and Ga do strongly. Plane-wave PAW DFT, with no zero-point terms. Learned potentials proposed the structures, r²SCAN+rVV10 converged them, and any other method is a single point on those. RPBE has no dispersion term, so can put a state that dispersion binds, as it does a large adsorbed molecule, far too high. This sort missed our check against the temperatures at which chlorosilanes and TiCl₄ begin to etch fluoride powders, which tests only an order. Over 17 cases, the energy of an atom's whole removal from one flat face in r²SCAN+rVV10 put 28 of 38 like pairs (74%) in the measured order, where the mark was 75% and chance gives 50%. Those cases rest on seven slabs, and no other ligand or sort of surface was tested. With two or more ligands on the atom, one search alone can miss a far lower form. "], "members": [{"member": "1", "note": "[Pb's share of the crystal] + C₂H₆ → PbF(C₂H₅) + HF. Its own record lists a doubt.", "r²SCAN+rVV10": 4.22, "HSE06-D3(BJ)": 3.96, "rev-vdW-DF2": 3.9, "RPBE": 3.07, "ωB97M-V": 4.08}, {"member": "2", "note": "[Pb's share of the crystal] + 2 C₂H₆ → Pb(C₂H₅)₂ + 2 HF. Its own record lists a doubt.", "r²SCAN+rVV10": 5.78, "HSE06-D3(BJ)": 5.36, "rev-vdW-DF2": 5.43, "RPBE": 4.7, "ωB97M-V": 5.56}], "agreement": {"margin": 0.03, "all methods but RPBE": {"on_each_member's_sign": {"agree": 2, "disagree": 0}, "on_each_pair's_order": {"agree": 1, "disagree": 0}}, "all methods": {"on_each_member's_sign": {"agree": 2, "disagree": 0}, "on_each_pair's_order": {"agree": 1, "disagree": 0}}, "HSE06-D3(BJ) against r²SCAN+rVV10": {"on_each_member's_sign": {"agree": 2, "disagree": 0}, "on_each_pair's_order": {"agree": 1, "disagree": 0}, "mean_difference": -0.34, "mean_absolute_difference_as_percent_of_the_mean_size": 6.8, "mean_absolute_difference_in_changes_between_members_as_percent_of_their_mean_size": 10.3}, "rev-vdW-DF2 against r²SCAN+rVV10": {"on_each_member's_sign": {"agree": 2, "disagree": 0}, "on_each_pair's_order": {"agree": 1, "disagree": 0}, "mean_difference": -0.335, "mean_absolute_difference_as_percent_of_the_mean_size": 6.7, "mean_absolute_difference_in_changes_between_members_as_percent_of_their_mean_size": 1.9}, "ωB97M-V against r²SCAN+rVV10": {"on_each_member's_sign": {"agree": 2, "disagree": 0}, "on_each_pair's_order": {"agree": 1, "disagree": 0}, "mean_difference": -0.18, "mean_absolute_difference_as_percent_of_the_mean_size": 3.6, "mean_absolute_difference_in_changes_between_members_as_percent_of_their_mean_size": 5.1}, "RPBE against r²SCAN+rVV10": {"on_each_member's_sign": {"agree": 2, "disagree": 0}, "on_each_pair's_order": {"agree": 1, "disagree": 0}, "mean_difference": -1.11, "mean_absolute_difference_as_percent_of_the_mean_size": 22.3, "mean_absolute_difference_in_changes_between_members_as_percent_of_their_mean_size": 4.5}}}, {"quantity": "the energy to take up the last ligand from another reagent, in eV", "methods_and_checks": ["A model of a step in thermal atomic layer etching. Materials and reagents are varied systematically, so this pair needn't be a known or workable etch. Each value is the energy of its equation's right side less the left, so a large positive one is a very unfavourable step. What isn't in square brackets is a gas. Each gas is the one written molecule, though some would condense or form dimers, as those of Al and Ga do strongly. Plane-wave PAW DFT, with no zero-point terms. Learned potentials proposed the structures, r²SCAN+rVV10 converged them, and any other method is a single point on those. RPBE has no dispersion term, so can put a state that dispersion binds, as it does a large adsorbed molecule, far too high. This sort missed our check against the temperatures at which chlorosilanes and TiCl₄ begin to etch fluoride powders, which tests only an order. Over 17 cases, the energy of an atom's whole removal from one flat face in r²SCAN+rVV10 put 28 of 38 like pairs (74%) in the measured order, where the mark was 75% and chance gives 50%. Those cases rest on seven slabs, and no other ligand or sort of surface was tested. With two or more ligands on the atom, one search alone can miss a far lower form. "], "members": [{"member": "1", "note": "[surface] + Zn(C₂H₅)₂ → [Pb with 1 C₂H₅] + ZnF(C₂H₅). With 1 C₂H₅, 4 of the surface's own F have gone to new sites, and that state's energy includes this, on which the methods can differ much. With a first anionic ligand this site rebuilds locally, which in three cases gained only 0.1 to 0.2 eV in r²SCAN+rVV10. The other methods probably differ mostly over that, and not over the exchange. The vacancy rebuilds likewise. The whole face can rebuild to a lower form. Its own record lists a doubt.", "r²SCAN+rVV10": 0.92, "HSE06-D3(BJ)": 1.37, "rev-vdW-DF2": 1.8, "RPBE": 2.98, "ωB97M-V": 0.99}, {"member": "2", "note": "[Pb with 1 C₂H₅] + Zn(C₂H₅)₂ → [Pb with 2 C₂H₅] + ZnF(C₂H₅). With 1 C₂H₅, 4 of the surface's own F have gone to new sites, and that state's energy includes this, on which the methods can differ much. With 2 C₂H₅, 1 of the surface's own F has gone to a new site, and that state's energy includes this, on which the methods can differ much. By a learned potential, the surface with 2 C₂H₅ on its Pb atom and 2 F fewer is metastable by about 1.8 eV. With a first anionic ligand this site rebuilds locally, which in three cases gained only 0.1 to 0.2 eV in r²SCAN+rVV10. The other methods probably differ mostly over that, and not over the exchange. The vacancy rebuilds likewise. The whole face can rebuild to a lower form. Its own record lists a doubt.", "r²SCAN+rVV10": 1.19, "HSE06-D3(BJ)": 0.74, "rev-vdW-DF2": 0.78, "RPBE": 0.51, "ωB97M-V": 1.17}], "agreement": {"margin": 0.03, "all methods but RPBE": {"on_each_member's_sign": {"agree": 2, "disagree": 0}, "on_each_pair's_order": {"agree": 0, "disagree": 1}}, "all methods": {"on_each_member's_sign": {"agree": 2, "disagree": 0}, "on_each_pair's_order": {"agree": 0, "disagree": 1}}, "HSE06-D3(BJ) against r²SCAN+rVV10": {"on_each_member's_sign": {"agree": 2, "disagree": 0}, "on_each_pair's_order": {"agree": 0, "disagree": 1}, "mean_difference": 0.0, "mean_absolute_difference_as_percent_of_the_mean_size": 42.7, "mean_absolute_difference_in_changes_between_members_as_percent_of_their_mean_size": 333.3}, "rev-vdW-DF2 against r²SCAN+rVV10": {"on_each_member's_sign": {"agree": 2, "disagree": 0}, "on_each_pair's_order": {"agree": 0, "disagree": 1}, "mean_difference": 0.235, "mean_absolute_difference_as_percent_of_the_mean_size": 61.1, "mean_absolute_difference_in_changes_between_members_as_percent_of_their_mean_size": 477.8}, "ωB97M-V against r²SCAN+rVV10": {"on_each_member's_sign": {"agree": 2, "disagree": 0}, "on_each_pair's_order": {"agree": 1, "disagree": 0}, "mean_difference": 0.025, "mean_absolute_difference_as_percent_of_the_mean_size": 4.3, "mean_absolute_difference_in_changes_between_members_as_percent_of_their_mean_size": 33.3}, "RPBE against r²SCAN+rVV10": {"on_each_member's_sign": {"agree": 2, "disagree": 0}, "on_each_pair's_order": {"agree": 0, "disagree": 1}, "mean_difference": 0.69, "mean_absolute_difference_as_percent_of_the_mean_size": 129.9, "mean_absolute_difference_in_changes_between_members_as_percent_of_their_mean_size": 1014.8}}}, {"quantity": "the energy of the whole removal from this site by that reagent, in eV", "methods_and_checks": ["A model of a step in thermal atomic layer etching. Materials and reagents are varied systematically, so this pair needn't be a known or workable etch. Each value is the energy of its equation's right side less the left, so a large positive one is a very unfavourable step. What isn't in square brackets is a gas. Each gas is the one written molecule, though some would condense or form dimers, as those of Al and Ga do strongly. Plane-wave PAW DFT, with no zero-point terms. Learned potentials proposed the structures, r²SCAN+rVV10 converged them, and any other method is a single point on those. RPBE has no dispersion term, so can put a state that dispersion binds, as it does a large adsorbed molecule, far too high. This sort missed our check against the temperatures at which chlorosilanes and TiCl₄ begin to etch fluoride powders, which tests only an order. Over 17 cases, the energy of an atom's whole removal from one flat face in r²SCAN+rVV10 put 28 of 38 like pairs (74%) in the measured order, where the mark was 75% and chance gives 50%. Those cases rest on seven slabs, and no other ligand or sort of surface was tested. With two or more ligands on the atom, one search alone can miss a far lower form. "], "members": [{"member": "1", "note": "[surface] + Zn(C₂H₅)₂ → [vacancy] + PbF(C₂H₅) + ZnF(C₂H₅). With a first anionic ligand this site rebuilds locally, which in three cases gained only 0.1 to 0.2 eV in r²SCAN+rVV10. The other methods probably differ mostly over that, and not over the exchange. The vacancy rebuilds likewise. The whole face can rebuild to a lower form. Its own record lists a doubt.", "r²SCAN+rVV10": 3.17, "HSE06-D3(BJ)": 3.48, "rev-vdW-DF2": 3.66, "RPBE": 3.32, "ωB97M-V": 3.19}, {"member": "2", "note": "[surface] + 2 Zn(C₂H₅)₂ → [vacancy] + Pb(C₂H₅)₂ + 2 ZnF(C₂H₅). With a first anionic ligand this site rebuilds locally, which in three cases gained only 0.1 to 0.2 eV in r²SCAN+rVV10. The other methods probably differ mostly over that, and not over the exchange. The vacancy rebuilds likewise. The whole face can rebuild to a lower form. Its own record lists a doubt.", "r²SCAN+rVV10": 3.41, "HSE06-D3(BJ)": 3.67, "rev-vdW-DF2": 3.92, "RPBE": 3.67, "ωB97M-V": 3.4}], "agreement": {"margin": 0.03, "all methods but RPBE": {"on_each_member's_sign": {"agree": 2, "disagree": 0}, "on_each_pair's_order": {"agree": 1, "disagree": 0}}, "all methods": {"on_each_member's_sign": {"agree": 2, "disagree": 0}, "on_each_pair's_order": {"agree": 1, "disagree": 0}}, "HSE06-D3(BJ) against r²SCAN+rVV10": {"on_each_member's_sign": {"agree": 2, "disagree": 0}, "on_each_pair's_order": {"agree": 1, "disagree": 0}, "mean_difference": 0.285, "mean_absolute_difference_as_percent_of_the_mean_size": 8.7, "mean_absolute_difference_in_changes_between_members_as_percent_of_their_mean_size": 20.8}, "rev-vdW-DF2 against r²SCAN+rVV10": {"on_each_member's_sign": {"agree": 2, "disagree": 0}, "on_each_pair's_order": {"agree": 1, "disagree": 0}, "mean_difference": 0.5, "mean_absolute_difference_as_percent_of_the_mean_size": 15.2, "mean_absolute_difference_in_changes_between_members_as_percent_of_their_mean_size": 8.3}, "ωB97M-V against r²SCAN+rVV10": {"on_each_member's_sign": {"agree": 2, "disagree": 0}, "on_each_pair's_order": {"agree": 1, "disagree": 0}, "mean_difference": 0.005, "mean_absolute_difference_as_percent_of_the_mean_size": 0.5, "mean_absolute_difference_in_changes_between_members_as_percent_of_their_mean_size": 12.5}, "RPBE against r²SCAN+rVV10": {"on_each_member's_sign": {"agree": 2, "disagree": 0}, "on_each_pair's_order": {"agree": 1, "disagree": 0}, "mean_difference": 0.205, "mean_absolute_difference_as_percent_of_the_mean_size": 6.2, "mean_absolute_difference_in_changes_between_members_as_percent_of_their_mean_size": 45.8}}}]}